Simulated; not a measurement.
{"formula": "Ge7Si9", "space_group": "Pm", "property": "point defect", "of": {"defect": "In on Ge's site", "site": ["Ge", "1a", 0.6266, 0, 0.6267]}, "method": {"name": "HSE06 supercell at one k-point, with the atoms held where r²SCAN left them after a search in PBEsol, and corrected for its size", "program": "VASP 6.6.1, with our DFT code for the band gap and the permittivities, and pydefect 0.10.1 for the correction"}, "notes": ["Only the nearest neighbours are listed, so longer bonds may be left out."], "caution": "Some of these results are doubtful; see the notes after them.", "values": {"host_band_gap_eV": 0.99, "stable_charges": [0, -1], "transition_levels": [{"charges": "0/-1", "above_valence_band_eV": null, "below_conduction_band_eV": null}]}, "structure": {"cell": {"a": 11.069, "b": 3.915, "c": 15.656, "beta": 90}, "sites": [["Ge", "1a", 0, 0, 0], ["Ge", "1a", 0.0033, 0, 0.4967], ["Ge", "1a", 0.0076, 0, 0.2487], ["Ge", "1a", 0.1261, 0, 0.6267], ["Ge", "1a", 0.1308, 0, 0.8733], ["Ge", "1a", 0.4998, 0, 0.4986], ["Ge", "1a", 0.6266, 0, 0.6267], ["Ge", "1a", 0.6306, 0, 0.3724], ["Ge", "1b", 0.253, 0.5, 0.1226], ["Ge", "1b", 0.2568, 0.5, 0.6262], ["Ge", "1b", 0.3813, 0.5, 0.2502], ["Ge", "1b", 0.3837, 0.5, 0.9964], ["Ge", "1b", 0.7574, 0.5, 0.625], ["Ge", "1b", 0.8768, 0.5, 0.2483], ["Si", "1a", 0.1286, 0, 0.1228], ["Si", "1a", 0.1329, 0, 0.3737], ["Si", "1a", 0.5038, 0, 0.7532], ["Si", "1a", 0.5066, 0, 0.2467], ["Si", "1a", 0.5094, 0, 0.9981], ["Si", "1a", 0.6292, 0, 0.123], ["Si", "1a", 0.6314, 0, 0.8745], ["Si", "1a", 1.0005, 0, 0.7511], ["Si", "1b", 0.2536, 0.5, 0.3751], ["Si", "1b", 0.2565, 0.5, 0.8725], ["Si", "1b", 0.3753, 0.5, 0.4983], ["Si", "1b", 0.3824, 0.5, 0.7516], ["Si", "1b", 0.751, 0.5, 0.1225], ["Si", "1b", 0.7534, 0.5, 0.874], ["Si", "1b", 0.7551, 0.5, 0.3749], ["Si", "1b", 0.8739, 0.5, 0.9989], ["Si", "1b", 0.8781, 0.5, 0.4972], ["Si", "1b", 0.8799, 0.5, 0.7521]], "relaxed_in": "r²SCAN", "starting_structure": "a calculated one from the Open Quantum Materials Database"}, "ground_state": {"method": "r²SCAN", "program": "our DFT code", "energy_above_hull_meV_per_atom": 9, "magnetic_order": "none"}, "notes_on_the_results": {"notes": ["Charges from +1 to −1 were calculated, in a supercell of 96 atoms whose images lie 11.1 Å apart. There, at one mean-value k-point, away from Γ, VASP relaxed ten defect structures with PBEsol, and then, with r²SCAN, the best at each charge that the defect held. A relaxation stops, often at its first step in the second functional, once it is predicted to gain under 4 meV more in the first or 8 meV in the second, and that gain is counted. One that runs out of steps may have up to 50 meV left. The size correction (after Kumagai and Oba) uses a static permittivity of 13.1. Of three sites it is on the one that is lowest at a charge of −1, by 0.11 and 0.16 eV in PBEsol. Its other charges were started only there, and on another site its levels may differ. Of the 14 sites that Ge has, only three were calculated.", "VASP then ran HSE06 on two of the defect's structures and on the perfect cell, with the atoms held. Those are the states that were stable in r²SCAN or might become so, and the hybrid hasn't tested any other charge. The valence-band top is the perfect cell's highest level, moved by r²SCAN's step from its k-point to the true top, and the gap of 1.0 eV is HSE06's by our DFT code.", "A carrier is widely spread in the hybrid. In so small a cell its exchange with itself and the size correction then make its level too deep, so that isn't settled. In our tests such acceptors came out 0.15 to 0.35 eV deeper than measured.", "As the Fermi level rises through the gap, the defect's charge goes from 0 to −1. (0/−1) isn't settled, and came out 0.15 eV above the valence-band top and 0.84 eV below the conduction-band bottom. No positive state was found to be stable in the gap.", "Counting from the valence-band top, the study from r²SCAN's energies, in the same gap, has (0/−1) shallow, about 0.02 eV from the valence-band top by a hydrogen-like model.", "At a charge of −1, it has 1 Si at 2.54 Å and 3 Ge at 2.55 Å, where Ge had 1 Si at 2.40 Å and 3 Ge at 2.44 Å. At a charge of 0, with one unpaired electron, it has 1 Si at 2.53 Å and 3 Ge at 2.54 to 2.57 Å, where Ge had 1 Si at 2.40 Å and 3 Ge at 2.44 Å.", "At a charge of 0 a carrier has a wide orbital, which in so small a cell gains up to 0.06 eV too much by exchange with itself, so it may be bound that much less.", "The remaining notes are on the crystal's structure and ground state.", "At its size, the gap in r²SCAN is typically 20 to 40% too narrow, by our tests, and can be under half the real one."], "on_the_method": {"known_error": "Only two deep acceptors' levels were checked, which were 0.06 and 0.13 eV deeper than measured."}}, "run_times": {"this_property": ["Our DFT code, r²SCAN single point (32 atoms, 12 k-points): 28 s on 4 vCPUs (Intel Xeon).", "Our DFT code, HSE06 single point with band energies (32 atoms, 18 k-points, bands at 5 k-points): 6.2 min on 32 vCPUs (Intel Xeon).", "Our DFT code, r²SCAN single point with band energies (32 atoms, 36 k-points, bands at 4 k-points): 14 s on 16 vCPUs (Intel Xeon).", "Our DFT code, r²SCAN DFPT Γ-point phonons, permittivity and Born charges with their ground state (32 atoms, 36 k-points, 144-point k-mesh for the field's response in a reduced basis): 2.4 h on 16 vCPUs (Intel Xeon).", "Our DFT code, r²SCAN DFPT permittivity and Born charges with their ground state (32 atoms, 162 k-points, 384-point k-mesh for the density and further k-points of its own for the field's response): 10 min on 32 vCPUs (Intel Xeon).", "pydefect, finite-size charge corrections, 10 runs: 2 s each on 4 vCPUs (AMD EPYC), summing to 20 s.", "Its runs, timed or not, include those on the perfect crystal, and the semilocal search for the defect's structures."]}}